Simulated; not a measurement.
{"formula": "C14H12BNO8", "space_group": "P-1", "property": "relaxed structure and formation energy", "method": {"name": "r²SCAN+rVV10", "program": "dft", "known_error": "On molecular and organic crystals with hydrogen in our tests, none with a Hubbard U, it put 14 formation energies 0.1 eV per atom below their measured enthalpies, and made volumes 5% too small, on average. Its competing phases and elements may have used any of our builds. Put on one zero, their energies agreed within 0.13 meV per atom in nine of ten, but about one magnetic run in fifty ended in another state."}, "notes": ["The hull is built from a list of measured and predicted phases of these elements, in the same method. Most of those were relaxed by a learned potential and then loosely by DFT, which in a few left the potential's cell as it was.", "The formation energy leaves out zero-point energy, which matters with so much hydrogen, and in our tests those of compounds rich in N–H bonds lay 0.06 to 0.19 eV per atom below their measured enthalpies.", "The cohesive energy is relative to free atoms, and not to free molecules.", "An organic compound can lie far above the hull and still keep, since its bonds change only over high barriers.", "The groups are judged by their atoms' distances, and leave out bonds to metals.", "A label such as C1 counts that element's sites, in the structure's order.", "The formation energy is relative to graphite, H₂ molecules, α-rhombohedral B, O₂ molecules and N₂ molecules.", "Our list of phases has no other structure of this formula, so none was compared.", "In a crystal of molecules, the gap in r²SCAN+rVV10 was typically 35 to 45% narrower than by G₀W₀ in our tests."], "structure": {"cell": {"a": 6.693, "b": 8.505, "c": 12.314, "alpha": 90.4, "beta": 102.98, "gamma": 97.31}, "sites": [["C", "2i", 0.0064, 0.0334, 0.2631], ["C", "2i", 0.0323, 0.1272, 0.3704], ["C", "2i", 0.0619, 0.2909, 0.5735], ["C", "2i", 0.1095, 0.7053, 0.5146], ["C", "2i", 0.1227, 0.7854, 0.6155], ["C", "2i", 0.2034, 0.1241, 0.4581], ["C", "2i", 0.1978, 0.3151, 0.9441], ["C", "2i", 0.2192, 0.2059, 0.559], ["C", "2i", 0.2624, 0.4399, 0.0225], ["C", "2i", 0.2813, 0.6166, 0.5055], ["C", "2i", 0.2893, 0.1259, 0.0779], ["C", "2i", 0.3403, 0.4002, 0.1327], ["C", "2i", 0.3524, 0.2433, 0.1607], ["C", "2i", 0.4035, 0.1991, 0.6517], ["H", "2i", 0.0738, 0.3535, 0.652], ["H", "2i", 0.1339, 0.3319, 0.8568], ["H", "2i", 0.1564, 0.7424, 0.8529], ["H", "2i", 0.1724, 0.0729, 0.9098], ["H", "2i", 0.2559, 0.7803, 0.6832], ["H", "2i", 0.2952, 0.0007, 0.0909], ["H", "2i", 0.3262, 0.0577, 0.4496], ["H", "2i", 0.3279, 0.8929, 0.3193], ["H", "2i", 0.3845, 0.483, 0.4127], ["H", "2i", 0.3941, 0.4926, 0.1976], ["H", "2i", 0.3901, 0.7304, 0.1285], ["H", "2i", 0.4111, 0.2128, 0.2461], ["B", "2i", 0.2465, 0.6151, 0.9828], ["O", "2i", 0.1198, 0.9287, 0.2557], ["O", "2i", 0.1379, 0.9367, 0.8169], ["O", "2i", 0.1599, 0.631, 0.8736], ["O", "2i", 0.2626, 0.5442, 0.4088], ["O", "2i", 0.3155, 0.7454, 0.0522], ["O", "2i", 0.4254, 0.2663, 0.7428], ["O", "2i", 0.4301, 0.6123, 0.5852], ["O", "2i", 0.4641, 0.886, 0.3761], ["N", "2i", 0.2136, 0.165, 0.9729]], "relaxed_in": "r²SCAN+rVV10", "before_relaxation": {"source": "a measured one from the Crystallography Open Database", "space_group": "P-1", "cell": {"a": 6.824, "b": 8.515, "c": 12.624, "alpha": 91.78, "beta": 104.3, "gamma": 96.16}, "sites": [["C", "2i", 0.0083, 0.0347, 0.2628], ["C", "2i", 0.0314, 0.1269, 0.3706], ["C", "2i", 0.0598, 0.289, 0.5719], ["C", "2i", 0.1093, 0.7066, 0.5157], ["C", "2i", 0.1231, 0.7863, 0.616], ["C", "2i", 0.201, 0.123, 0.4581], ["C", "2i", 0.2007, 0.3153, 0.9442], ["C", "2i", 0.2161, 0.2042, 0.5581], ["C", "2i", 0.2634, 0.441, 0.0223], ["C", "2i", 0.2815, 0.6175, 0.507], ["C", "2i", 0.2849, 0.1287, 0.0763], ["C", "2i", 0.3371, 0.403, 0.1306], ["C", "2i", 0.3468, 0.2472, 0.158], ["C", "2i", 0.4001, 0.1981, 0.6511], ["H", "2i", 0.0684, 0.3431, 0.6402], ["H", "2i", 0.1476, 0.3358, 0.8697], ["H", "2i", 0.159, 0.7249, 0.8624], ["H", "2i", 0.182, 0.0931, 0.9221], ["H", "2i", 0.2386, 0.7813, 0.6754], ["H", "2i", 0.2927, 0.0213, 0.0934], ["H", "2i", 0.3077, 0.0645, 0.4496], ["H", "2i", 0.3584, 0.886, 0.328], ["H", "2i", 0.3614, 0.4967, 0.4139], ["H", "2i", 0.3814, 0.4855, 0.1866], ["H", "2i", 0.383, 0.737, 0.1174], ["H", "2i", 0.3954, 0.2227, 0.2321], ["B", "2i", 0.2484, 0.616, 0.9835], ["O", "2i", 0.1245, 0.9326, 0.2554], ["O", "2i", 0.1344, 0.9354, 0.8165], ["O", "2i", 0.162, 0.6292, 0.8762], ["O", "2i", 0.2578, 0.5432, 0.4107], ["O", "2i", 0.3183, 0.7462, 0.0525], ["O", "2i", 0.421, 0.2632, 0.7412], ["O", "2i", 0.4301, 0.6141, 0.5844], ["O", "2i", 0.4665, 0.8838, 0.377], ["N", "2i", 0.2136, 0.1653, 0.9723]]}}, "values": {"formation_energy_eV_per_atom": -0.572, "energy_above_hull_meV_per_atom": 191, "cohesive_energy_eV_per_atom": 5.29, "band_gap_eV": 3.62, "gap_is_direct": false, "least_direct_gap_eV": 3.65, "density_g_per_cm3": 1.63, "volume_Å3_per_atom": 9.4, "magnetic_order": "none", "covalent_groups_of_non_metals_per_formula_unit": {"C9H5O6": 1, "C5H7BNO2": 1}, "dimensions_of_bonding": 0, "is_polar": false, "nearest_neighbours_Å": {"H–O": 0.98, "H–N": 1.06, "C–H": 1.08, "C–O": 1.23, "B–O": 1.35, "C–C": 1.38}, "neighbours": {"C1, C10 and C14": "2 O at 1.23 to 1.31 Å (123 to 125° apart) and 1 C at 1.48 to 1.50 Å", "C2, C4 and C8": "3 C at 1.39 to 1.50 Å", "C3, C5, C6, C12 and C13": "1 H at 1.08 Å and 2 C at 1.38 to 1.40 Å (C–C–C 119 to 121°)", "C7 and C11": "1 H at 1.08 Å, 1 N at 1.34 Å and 1 C at 1.38 to 1.39 Å (N–C–C 119 to 121°)", "C9": "2 C at 1.39 and 1.40 Å (117° apart) and 1 B at 1.58 Å", "H1, H2, H5, H6, H7, H10 and H12": "1 C at 1.08 Å", "H3, H8 and H9": "1 O at 0.98 to 1.03 Å, facing 1 O at 1.51 to 1.73 Å (O–H···O 167 to 178°)", "H4": "1 N at 1.06 Å, facing 1 O at 1.58 Å (N–H···O 174°)", "H11": "1 O at 0.98 Å, facing 1 O at 1.77 Å (O–H···O 166°)", "B": "2 O at 1.35 and 1.36 Å (120° apart) and 1 C at 1.58 Å", "O1, O2, O6 and O7": "1 C at 1.23 to 1.27 Å", "O3 and O5": "1 H at 0.98 Å and 1 B at 1.35 to 1.36 Å", "O4 and O8": "1 H at 1.01 to 1.03 Å and 1 C at 1.31 Å", "N": "1 H at 1.06 Å and 2 C at 1.34 Å (C–N–C 123°)"}, "lowest_mixture_of_other_formulas": [{"formula": "C", "share_of_atoms": 0.361}, {"formula": "NH4HCO3", "space_group": "Pccn", "share_of_atoms": 0.278, "formation_energy_eV_per_atom": -0.965, "structure_is_from": "the Materials Project"}, {"formula": "H3BO3", "space_group": "P3_2", "share_of_atoms": 0.194, "formation_energy_eV_per_atom": -1.633, "structure_is_from": "the Materials Project"}, {"formula": "H2O", "space_group": "R-3", "share_of_atoms": 0.167, "formation_energy_eV_per_atom": -1.067, "structure_is_from": "the Materials Project"}], "energy_above_that_mixture_meV_per_atom": 191}, "measured": ["Measured at 100 K: a = 6.824 Å, b = 8.515 Å, c = 12.624 Å, α = 91.78°, β = 104.30° and γ = 96.16° (Campos et al., CrystEngComm, 2017; COD 7228387). The relaxed volume is 4.0% smaller. In the measured cell, the relaxed fractional coordinates put every atom but H within 0.06 Å of its measured place, and every H within 0.23 Å. A measured place of H is often rough, above all where it was found with X-rays, which hardly see H and put it too near the atom that it is bonded to."], "notes_on_the_results": {"notes": ["DFT reaches this structure both by itself and after a learned potential has taken the relaxation's first steps. No distortion of lower symmetry was looked for, except any that an order of spins or orbitals brings, so the crystal may be unstable against one.", "The strongest bonds, judged by their lengths, form separate C₉H₅O₆ and C₅H₇BO₂N groups, and the shortest contact between those is H–O at 1.51 Å. That joins two of one kind of part, and not parts of different kinds. Between atoms other than H it is O–O at 2.52 Å.", "No moments survive from a start with parallel spins.", "The band gap is indirect, from the zone-boundary point k = (0.5, 0, −0.5) to Γ. The least direct gap lies at the zone-boundary point k = (0, 0, 0.5). Here k is in the reciprocal axes of the conventional cell."]}, "run_times": {"relaxation_and_ground_state": ["The learned potential PET-MAD, first guess at the structure, which DFT may not use (72 atoms): 71 s on 4 vCPUs (AMD EPYC).", "r²SCAN+rVV10 single point, 2 runs (72 atoms, 18 k-points, spin-polarised): 23 to 29 s each on 16 vCPUs (Intel Xeon).", "r²SCAN+rVV10 relaxation, 4 runs (72 atoms): from 17 s (18 k-points, 2 steps) to 35 s (72 k-points, 2 steps) on 16 vCPUs, summing to 1.8 min.", "r²SCAN+rVV10 single point with band energies, 2 runs (72 atoms, 18 k-points): 25 s (bands at 86 k-points) and 46 s (bands at 51 k-points) on 16 vCPUs.", "Together these used 66 vCPU-minutes."]}}